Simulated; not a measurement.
{"reaction": "HfCp2Me2 + NH3 → HfCpMe2(NH2) + CpH", "what": "Exchange of Cp in bis(cyclopentadienyl)dimethylhafnium with NH3, in the gas", "ligands": {"Cp": "cyclopentadienyl", "Me": "methyl", "NH2": "amido"}, "about": "Each species is calculated as one uncharged molecule in vacuum, in its lowest form found, whatever its form in a real solid, liquid or vapour. Molecules are chosen to fill series, and some have never been made.", "series": ["Exchange of Cp in MCp2Me2 with NH3, in the gas", "Exchange of Cp in HfCp2Me2 with a co-reactant, in the gas"], "method": {"program": "The DFT code, in Gaussian basis sets, with all electrons and scalar relativity (X2C).", "structures": "Shapes, conformers and spins were searched with the learned potential OrbMol-v2. The lowest few of each spin were then relaxed in PBE0-D3(BJ), which also gave the harmonic vibrations. That used x2c-TZVPPall on C and H, and the energies' basis on other atoms.", "energies": "Single points on those structures, each with a search for lower electronic states, in x2c-TZVPPall (quadruple zeta from K on) with added diffuse functions, and with no counterpoise correction. Open shells are unrestricted, and so is a singlet where that lowers it. Each species has the spin that is lowest in ωB97M-V, which is the main method. ωB97M(2) is a double hybrid.", "CCSD(T)": "On restricted Hartree–Fock orbitals, in x2c-TZVPPall, plus MP2's change on going to x2c-QZVPPall with added diffuse functions. Hf to Hg instead have cc-pwCVTZ-PP and cc-pwCVQZ-PP, with core potentials. The valence is correlated, with any shells just under it, and the rest is frozen. It isn't extrapolated to a complete basis.", "thermal_terms": "An ideal gas at 1 bar, of rigid rotors with PBE0-D3(BJ)'s unscaled harmonic vibrations. The entropy of modes under about 100 cm⁻¹ is damped by Grimme's formula. Only one conformer counts, so entropies and free energies of floppy molecules are rough. All the methods share these terms, and the spin–orbit shift.", "charges_and_bond_orders": "Intrinsic charges and spin populations come from the DFT code's own form of intrinsic atomic orbitals, and bond orders are Wiberg–Mayer indices in similar orbitals.", "spin_orbit_coupling": "Its shift is that of self-consistent two-component PBE0, in a triple-zeta basis with spin–orbit core potentials on heavy atoms. A light degenerate radical has its first-order lowering instead, and a free F, Cl or Br atom has its hydride's shift plus that lowering (an atom's from the DFT code's built-in PBE atom)."}, "check_against_measurements": "This reaction counts as unchecked, as the check had too few cases like it. On 30 measured exchange enthalpies (nearly all the mean, per ligand, of replacing all of a centre's halides, methyls or hydrides with HF or water), ωB97M-V is off by a mean of 5 kJ/mol (11%), and passes the marks that were set beforehand.", "check_of_the_search": "Of 139 random reactions that were searched again, with 2.5 times the effort and other random starts, 0 of 263 species and 2 of 32 saddles came out over 4 kJ/mol lower. The largest fall in a barrier was 41 kJ/mol (13%). The reaction enthalpies moved by a mean of 0.1 kJ/mol (0.04%). That leaves out 1 whose repeat hadn't ended.", "products_less_reactants": {"enthalpy_at_298_K_kJ_per_mol": {"ωB97M-V": 91.2, "PBE0-D3(BJ)": 89.0, "r²SCAN-D4": 82.4, "ωB97M(2)": 104.0, "CCSD(T)": 90.8}, "agreement": "The 5 values agree on its sign. They span 22 kJ/mol, or 24% of ωB97M-V's.", "its_parts_kJ_per_mol": {"ωB97M-V electronic energy": 101.2, "spin–orbit shift": -0.6, "PBE0-D3(BJ) zero-point energy": -9.4, "heating to 298 K": -0.1}, "PBE0-D3(BJ)_entropy_at_298_K_J_per_mol_K": 57, "ωB97M-V_Gibbs_energy_at_1_bar_kJ_per_mol": {"298 K": 74, "500 K": 62, "700 K": 50}, "D3(BJ)_dispersion's_part_of_PBE0's_value_kJ_per_mol": 16.6}, "barrier": {"path": "One step, in the reactant's spin, in which one molecule of the co-reactant binds to the centre, and passes a hydrogen to the leaving ligand's donor atom. No other mechanism was searched, and one may be faster. Any complex of the two reactants isn't calculated here. Where a Lewis acid meets a base such as NH3 or H2O, the barrier from their complex can be higher by 100 kJ/mol or more.", "search": "It's the lowest found in 24 tries with the learned potential OrbMol-v2, refined in PBE0-D3(BJ). Only the potential's own saddle, which lies close by, was followed downhill to both sides.", "check_against_measurements": "This kind of step is unchecked, as the check had no such case. A check on 9 measured activation energies (of β-hydride elimination from alkyls of B, Al and Ga, and of the decay of SiH4, Si2H6 and GeH4) missed its marks, as only 5 gave a saddle in PBE0. With ωB97M-V added for such saddles, 9 of the same cases give one, and ωB97M-V is off by a mean of 10 kJ/mol (6.3%), and most on Si2H6, whose saddle lies under its products. Its changes between like molecules are 83% off, and too few are clear for a verdict.", "from_the_separate_reactants_to_the_saddle_without_tunnelling": {"enthalpy_at_298_K_kJ_per_mol": {"ωB97M-V": 143.7, "PBE0-D3(BJ)": 128.4, "r²SCAN-D4": 120.4, "ωB97M(2)": 154.3, "CCSD(T)": 146.5}, "agreement": "The 5 values agree on its sign. They span 34 kJ/mol, or 24% of ωB97M-V's.", "its_parts_kJ_per_mol": {"ωB97M-V electronic energy": 158.0, "spin–orbit shift": -0.4, "PBE0-D3(BJ) zero-point energy": -10.7, "heating to 298 K": -3.2}, "PBE0-D3(BJ)_entropy_at_298_K_J_per_mol_K": -140, "ωB97M-V_Gibbs_energy_at_1_bar_kJ_per_mol": {"298 K": 185, "500 K": 215, "700 K": 245}, "D3(BJ)_dispersion's_part_of_PBE0's_value_kJ_per_mol": -12.2}, "saddle_in_PBE0-D3(BJ)": {"imaginary_wavenumber_cm⁻¹": 846, "breaking": [{"bond": "N–H", "length_Å": 1.501, "order": 0.3}, {"bond": "Hf–C", "length_Å": 3.825, "order": 0.03}], "forming": [{"bond": "C–H", "length_Å": 1.279, "order": 0.51}, {"bond": "Hf–N", "length_Å": 2.144, "order": 0.72}], "moving_hydrogen's_intrinsic_charge_e": 0.26, "centre's_intrinsic_charge_e": 1.46, "atoms_Å": "Hf 0.000 0.000 0.000; C -1.154 2.149 -0.627; C 0.107 2.504 -0.113; C 0.139 2.152 1.254; C -1.111 1.590 1.589; C -1.905 1.579 0.424; H -1.482 2.261 -1.649; H 0.922 2.938 -0.672; H 0.975 2.286 1.921; H -1.400 1.211 2.556; H -2.912 1.200 0.347; C -1.243 -2.091 -2.952; C -2.066 -0.967 -3.366; C -2.689 -0.463 -2.264; C -2.380 -1.305 -1.138; C -1.584 -2.341 -1.572; H -0.902 -2.865 -3.629; H -2.073 -0.540 -4.359; H -3.310 0.422 -2.230; H -2.800 -1.210 -0.146; H -1.202 -3.150 -0.967; C -0.469 -1.580 1.511; H -0.025 -1.331 2.482; H -1.524 -1.810 1.687; H 0.010 -2.514 1.185; C 2.122 -0.069 0.670; H 2.767 0.677 0.195; H 2.233 0.036 1.753; H 2.519 -1.059 0.405; N 0.687 -0.371 -1.997; H -0.243 -1.356 -2.641; H 0.740 0.406 -2.644; H 1.578 -0.852 -2.057"}}, "rates": {"method": "Transition-state theory for this one path, with no tunnelling or recrossing, for a free precursor molecule in 100 Pa of the co-reactant. It's capped where the step or its reverse would outrun the collisions of hard spheres 5 Å across. Where the two bind by over about 90 kJ/mol, most of the precursor can be held as their complex, and reacts more slowly than this. It's the forward rate alone, in the high-pressure limit, so a small molecule at a reactor's pressure can be far slower, and a surface far faster. The rates aren't checked against measurements, and an error of 10 kJ/mol changes one 8-fold at 300 °C. The methods share their entropies, whose error can be tenfold too, and isn't in the spread.", "200 °C": {"log10_of_the_rate_per_s": {"ωB97M-V": -13.3, "PBE0-D3(BJ)": -11.6, "r²SCAN-D4": -10.8, "ωB97M(2)": -14.5, "CCSD(T)": -13.6}, "spread_across_methods_in_powers_of_ten": 3.7, "in_ωB97M-V": {"set_by": "the saddle", "ΔH_kJ_per_mol": 145, "log10_of_the_prefactor_of_exp(−ΔH/RT)_per_s": 2.7}}, "300 °C": {"log10_of_the_rate_per_s": {"ωB97M-V": -10.5, "PBE0-D3(BJ)": -9.1, "r²SCAN-D4": -8.4, "ωB97M(2)": -11.5, "CCSD(T)": -10.8}, "spread_across_methods_in_powers_of_ten": 3.1, "in_ωB97M-V": {"set_by": "the saddle", "ΔH_kJ_per_mol": 146, "log10_of_the_prefactor_of_exp(−ΔH/RT)_per_s": 2.8}}, "400 °C": {"log10_of_the_rate_per_s": {"ωB97M-V": -8.5, "PBE0-D3(BJ)": -7.3, "r²SCAN-D4": -6.7, "ωB97M(2)": -9.3, "CCSD(T)": -8.7}, "spread_across_methods_in_powers_of_ten": 2.6, "in_ωB97M-V": {"set_by": "the saddle", "ΔH_kJ_per_mol": 148, "log10_of_the_prefactor_of_exp(−ΔH/RT)_per_s": 2.9}}}, "species": [{"species": "HfCp2Me2", "name": "bis(cyclopentadienyl)dimethylhafnium", "formula": "C12H16Hf", "spin": "singlet", "starts_relaxed": {"by the learned potential": 32, "by DFT, until clearly higher": 1}, "in_PBE0-D3(BJ)": {"bonds_to_the_centre": [{"ligand": "Cp", "count": 2, "binds": "by 5 of its 5 possible donor atoms", "distances_Å": {"Hf–C": [2.488, 2.497, 2.52, 2.522, 2.531]}, "sum_of_those_bonds'_orders": 1.21, "ligand's_intrinsic_charge_e": -0.27}, {"ligand": "Me", "count": 2, "distances_Å": {"Hf–C": 2.247}, "bond_order": 0.82, "relaxed_force_constant_N_per_m": 174, "ligand's_intrinsic_charge_e": -0.39}], "angles_degrees": {"C–Hf–C": [98], "C–Hf–Cp": [105], "Cp–Hf–Cp": [133]}, "centre's_charge_e": {"intrinsic": 1.31, "Bader": 2.19}, "dipole_moment_D": 1.89, "highest_filled_level_eV": -6.86, "orbital_gap_eV": 6.06, "zero_point_energy_kJ_per_mol": 627.8, "entropy_at_298_K_J_per_mol_K": 491, "strongest_harmonic_infrared_bands_[cm⁻¹,km/mol]": [[819, 164], [828, 183], [1044, 48], [1176, 47], [3097, 55]], "atoms_Å": "Hf 0.000 0.000 0.000; C -0.394 2.349 -0.750; C 0.907 2.344 -0.211; C 0.804 2.094 1.172; C -0.558 1.952 1.493; C -1.303 2.098 0.305; H -0.653 2.520 -1.783; H 1.824 2.482 -0.762; H 1.630 1.996 1.859; H -0.960 1.740 2.471; H -2.377 2.049 0.221; C 0.063 -1.572 -1.969; C -0.755 -0.478 -2.322; C -1.916 -0.526 -1.514; C -1.803 -1.637 -0.658; C -0.580 -2.280 -0.937; H 1.025 -1.807 -2.395; H -0.541 0.251 -3.087; H -2.742 0.167 -1.551; H -2.515 -1.934 0.096; H -0.190 -3.145 -0.424; C -0.343 -0.993 1.986; H 0.316 -0.561 2.747; H -1.367 -0.899 2.365; H -0.125 -2.064 1.929; C 2.192 -0.460 -0.184; H 2.648 -0.112 -1.117; H 2.755 0.000 0.634; H 2.360 -1.541 -0.134"}}, {"species": "NH3", "name": "ammonia", "formula": "H3N", "smiles": "N", "spin": "singlet"}, {"species": "HfCpMe2(NH2)", "name": "amido(cyclopentadienyl)dimethylhafnium", "formula": "C7H13HfN", "spin": "singlet", "starts_relaxed": {"by the learned potential": 32, "by DFT, until clearly higher": 3}, "in_PBE0-D3(BJ)": {"bonds_to_the_centre": [{"ligand": "Cp", "count": 1, "binds": "by 5 of its 5 possible donor atoms", "distances_Å": {"Hf–C": [2.508, 2.508, 2.511, 2.511, 2.513]}, "sum_of_those_bonds'_orders": 1.15, "ligand's_intrinsic_charge_e": -0.31}, {"ligand": "Me", "count": 2, "distances_Å": {"Hf–C": 2.222}, "bond_order": 0.82, "relaxed_force_constant_N_per_m": 185, "ligand's_intrinsic_charge_e": -0.41}, {"ligand": "NH2", "count": 1, "distances_Å": {"Hf–N": 2.022}, "bond_order": 1.08, "relaxed_force_constant_N_per_m": 316, "ligand's_intrinsic_charge_e": -0.31}], "angles_degrees": {"C–Hf–C": [102], "C–Hf–Cp": [114], "C–Hf–N": [106], "Cp–Hf–N": [114]}, "centre's_charge_e": {"intrinsic": 1.45, "Bader": 2.33}, "dipole_moment_D": 1.55, "highest_filled_level_eV": -6.87, "orbital_gap_eV": 6.39, "zero_point_energy_kJ_per_mol": 465.3, "entropy_at_298_K_J_per_mol_K": 467, "strongest_harmonic_infrared_bands_[cm⁻¹,km/mol]": [[454, 77], [495, 158], [624, 80], [822, 173], [1173, 62]], "atoms_Å": "Hf 0.000 0.000 0.000; C -0.058 -0.318 -2.487; C -1.395 -0.113 -2.085; C -1.781 -1.214 -1.292; C -0.685 -2.097 -1.200; C 0.381 -1.543 -1.941; H 0.532 0.355 -3.092; H -2.009 0.739 -2.328; H -2.739 -1.342 -0.811; H -0.663 -3.024 -0.649; H 1.364 -1.972 -2.054; C -0.139 -1.203 1.863; H 0.458 -2.121 1.864; H 0.219 -0.590 2.702; H -1.172 -1.487 2.097; C -1.202 1.796 0.521; H -0.785 2.241 1.435; H -2.247 1.546 0.738; H -1.207 2.582 -0.240; N 1.918 0.629 -0.115; H 2.603 0.544 -0.850; H 2.347 1.126 0.656"}}, {"species": "CpH", "name": "cyclopentadiene", "formula": "C5H6", "smiles": "C1=CCC=C1", "spin": "singlet"}], "run_times": ["search over shapes, conformers and spins, with the learned potential OrbMol-v2, 4 runs (4 to 29 atoms): 11 to 237 s each on 4 vCPUs (AMD EPYC, Intel Xeon).", "PBE0-D3(BJ) relaxations and vibrations, in the DFT code (29 atoms): 218 s on 16 vCPUs (AMD EPYC).", "single points in four functionals, with PBE0's charges and bond orders, in the DFT code, 2 runs (29 to 33 atoms): 126 to 170 s each on 16 vCPUs (AMD EPYC).", "PBE0-D3(BJ) relaxations and vibrations, in the DFT code, 2 runs (4 to 11 atoms): 7 to 23 s each on 4 vCPUs (AMD EPYC).", "single points in four functionals, with PBE0's charges and bond orders, in the DFT code, 2 runs (4 to 11 atoms): 15 to 40 s each on 4 vCPUs (AMD EPYC).", "PBE0-D3(BJ) relaxations and vibrations, in the DFT code (22 atoms): 364 s on 8 vCPUs (AMD EPYC).", "single points in four functionals, with PBE0's charges and bond orders, in the DFT code (22 atoms): 136 s on 8 vCPUs (AMD EPYC).", "PBE0 single points without and with spin–orbit coupling, in the DFT code, 2 runs (29 to 33 atoms): 15 to 22 s each on 16 vCPUs (AMD EPYC).", "CCSD(T) in a triple-zeta basis, and MP2 in a quadruple-zeta one, in the DFT code, 2 runs (29 to 33 atoms): 75 to 127 s each on one H100.", "PBE0 single points without and with spin–orbit coupling, in the DFT code, 2 runs (4 to 11 atoms): 3 to 6 s each on 4 vCPUs (AMD EPYC).", "CCSD(T) in a triple-zeta basis, and MP2 in a quadruple-zeta one, in the DFT code (4 atoms): 3 s on 4 vCPUs (AMD EPYC).", "PBE0 single points without and with spin–orbit coupling, in the DFT code (22 atoms): 12 s on 8 vCPUs (AMD EPYC).", "CCSD(T) in a triple-zeta basis, and MP2 in a quadruple-zeta one, in the DFT code (22 atoms): 400 s on 32 vCPUs (AMD EPYC).", "CCSD(T) in a triple-zeta basis, and MP2 in a quadruple-zeta one, in the DFT code (11 atoms): 24 s on 8 vCPUs (AMD EPYC).", "search for the saddle point, with the learned potential OrbMol-v2 (33 atoms): 1,243 s on 4 vCPUs (AMD EPYC).", "PBE0-D3(BJ) saddle search and vibrations, in the DFT code (33 atoms): 278 s on 16 vCPUs (AMD EPYC)."]}